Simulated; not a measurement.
{"formula": "Cu2WSe4", "space_group": "I-42m", "property": "band gap under pressure", "method": {"name": "r²SCAN+rVV10, from cells of slightly less and more volume with the shape and atoms relaxed, at 0 K", "program": "dft", "known_error": "In our tests of r²SCAN on nine mostly stiff crystals without moments, the gap's dE/d ln V was on average 1.0 eV from the measured one and its dE/dP 7 meV per GPa, though a soft crystal's error per GPa can be many times that."}, "notes": ["Its molecules, chains or layers are only weakly bound to one another, so the modulus, and any slope per GPa, is rough.", "The slopes leave out spin–orbit coupling, which can change them.", "The remaining notes are on the crystal's structure and ground state.", "r²SCAN+rVV10 puts Cu's and Ag's filled d levels too high, so such a compound's gap is typically 0.6 to 1.1 eV too narrow, and can close."], "values": {"gap_slope_with_pressure_meV_per_GPa": -79.2, "gap_slope_with_log_volume_eV": 1.95, "least_direct_gap_slope_with_log_volume_eV": 1.74, "hydrostatic_bulk_modulus_GPa": 24.7}, "structure": {"cell": {"a": 5.517, "c": 10.797}, "sites": [["Cu", "4c", 0, 0.5, 0], ["W", "2a", 0, 0, 0], ["Se", "8i", 0.2433, 0.2433, 0.1305]], "relaxed_in": "r²SCAN+rVV10", "starting_structure": "a calculated one from the Materials Project"}, "ground_state": {"method": "r²SCAN+rVV10", "program": "dft", "energy_above_hull_meV_per_atom": 6, "band_gap_eV": 1.39, "band_gap_with_spin_orbit_eV": 1.35, "magnetic_order": "none"}, "notes_on_the_results": {"notes": ["With 2% less and more volume (steps of 0.02 in ln V), and the shape and atoms relaxed, the pressure changes by +0.54 and −0.45 GPa, which is a bulk modulus of 24.7 GPa. Each 1% of volume changes a by 0.14% and c by 0.72%.", "The r²SCAN+rVV10 gap changes by −42 meV when squeezed and by +37 meV when stretched, so dE/d ln V is 1.95 eV and dE/dP is −79.2 meV per GPa.", "The least direct gap changes by −35 meV when squeezed and by +35 meV when stretched, so its dE/d ln V is 1.74 eV and its dE/dP is −70.5 meV per GPa."]}, "run_times": {"this_property": ["r²SCAN+rVV10 relaxation in a fixed cell, 5 runs (7 atoms, 245 k-points): from 9 s (1 step) to 14 s (3 steps) on 16 vCPUs (AMD EPYC), summing to 55 s.", "r²SCAN+rVV10 single point with band energies, 3 runs (7 atoms, 75 k-points, bands at 42 k-points): 15 to 17 s each on 4 vCPUs (AMD EPYC), summing to 48 s.", "Together these used 18 vCPU-minutes."]}}